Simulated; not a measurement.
{"formula": "C24H8", "space_group": "Cmc2_1", "property": "band gap", "method": {"name": "HSE06, without phonons or spin–orbit coupling, but for the values that name the coupling", "program": "dft", "known_error": ""}, "notes": ["HSE06's band edges were sought on its k-mesh, at points where the ground state's bands lie at or near their edges, and where its own levels pointed to a narrower gap. So a place that symmetry doesn't fix is usually taken from those bands, and is only rough.", "Coordinates of k are in the reciprocal axes of the conventional cell."], "values": {"band_gap_eV": 1.65, "gap_type": "indirect, but nearly direct", "valence_top_at": "near k = (1, 0.37, 0.4)", "conduction_bottom_at": "near k = (0, 0.56, 0.22)", "least_direct_gap_eV": 1.66, "least_direct_gap_at": "near k = (0, 0.57, 0.35)", "band_gap_with_spin_orbit_eV": 1.65}, "structure": {"cell": {"a": 20.834, "b": 8.041, "c": 9.441}, "sites": [["C", "8b", 0.0327, 0.1206, 0], ["C", "8b", 0.0327, 0.3557, 0.4885], ["C", "8b", 0.0712, 0.1202, 0.1201], ["C", "8b", 0.071, 0.462, 0.4091], ["C", "8b", 0.1081, 0.118, 0.2212], ["C", "8b", 0.1077, 0.4494, 0.8413], ["C", "8b", 0.1492, 0.1123, 0.3299], ["C", "8b", 0.149, 0.3512, 0.7721], ["C", "8b", 0.1884, 0.2621, 0.7127], ["C", "8b", 0.188, 0.1043, 0.427], ["C", "8b", 0.2364, 0.1606, 0.6581], ["C", "8b", 0.2361, 0.0876, 0.5279], ["H", "8b", 0.0572, 0.1193, 0.8984], ["H", "8b", 0.0575, 0.266, 0.5551], ["H", "8b", 0.2225, 0.3619, 0.2263], ["H", "8b", 0.2229, 0.4895, -0.0003]], "relaxed_in": "r²SCAN+rVV10", "starting_structure": "a measured one from the Crystallography Open Database"}, "ground_state": {"method": "r²SCAN+rVV10", "program": "dft", "energy_above_hull_meV_per_atom": 692, "band_gap_eV": 1.12, "magnetic_order": "none"}, "notes_on_the_results": {"notes": ["At their nearest, the two edges' k-points lie 0.13 Å⁻¹ apart.", "Spin–orbit coupling doesn't change the gap in r²SCAN on this structure, and so is taken not to change HSE06's.", "The remaining notes are on the crystal's structure and ground state.", "Another structure of this formula, one from the Materials Project in space group P2_1/m, whose strongest bonds, judged by their lengths, form chains, lies 563 meV per atom below the crystal."]}, "run_times": {"this_property": ["HSE06 single point with band energies (64 atoms, 15 k-points, bands at 8 k-points): 64 s on 32 vCPUs (Intel Xeon).", "r²SCAN single point, 2 runs (64 atoms): 13 s (48 k-points) and 15 s (3×3×3 k-mesh) on 16 vCPUs.", "r²SCAN single point with band energies, 3 runs (64 atoms, 3×3×3 k-mesh): from 24 s (bands at 26 k-points) to 38 s (bands at 33 k-points) on 16 vCPUs (Intel Xeon), summing to 92 s.", "r²SCAN+SOC single point with band energies (64 atoms, 3×3×3 k-mesh, with a search for the band edges over many further k-points): 2.6 min on 16 vCPUs (Intel Xeon).", "Together these used 1.8 vCPU-hours.", "Of these, the runs added for a study of the band edges with spin–orbit coupling (methods run: r²SCAN, r²SCAN+SOC) used 74 vCPU-minutes.", "A calculation may also rest on runs that weren't added for it."]}}